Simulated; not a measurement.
{"formula": "HoNi4B", "space_group": "P6/mmm", "property": "relaxed structure and formation energy", "method": {"name": "r²SCAN", "program": "our DFT code", "known_error": "On compounds of trivalent lanthanides with 4f in the core in our tests, it missed measured volumes by 1.5% and five formation enthalpies by 0.1 eV per atom on average. Its competing phases and elements may have used one too. Put on one zero, their energies agreed within 0.13 meV per atom in nine of ten, but about one magnetic run in fifty ended in another state."}, "notes": ["A learned potential took the relaxation's first steps, and DFT finished it. No distortion of lower symmetry was looked for, except any that an order of spins or orbitals brings, so the crystal may be unstable against one.", "The hull is built from a list of measured and predicted phases of these elements, in the same method. Most of those were relaxed by a learned potential and then loosely by DFT, which in a few left the potential's cell as it was.", "The states at the Fermi level are averaged over about 0.1 eV.", "A label such as Ho1 counts that element's sites, in the structure's order.", "Ho is calculated as trivalent, with its 4f electrons held in the core, so their moment and levels are left out. Its PAW file is pslibrary's, regenerated with an added f projector that was set by agreement with VASP.", "Holding 4f in the core leaves false steps in formation energy from one lanthanide to the next. The energy above the hull mostly cancels these steps. A frozen 4f shell overstates the lanthanides' contraction. In our r²SCAN tests against measured cells, insulators' volumes were typically 2% too large with Pr or Nd and 1 to 2% too small with Dy to Tm, against 0.5% too large with Y, La or Lu."], "caution": "Some of these results are doubtful; see the notes after them.", "structure": {"cell": {"a": 4.916, "c": 6.88}, "sites": [["Ho", "1a", 0, 0, 0], ["Ho", "1b", 0, 0, 0.5], ["Ni", "2c", "1/3", "2/3", 0], ["Ni", "6i", 0.5, 0, 0.2913], ["B", "2d", "1/3", "2/3", 0.5]], "relaxed_in": "r²SCAN", "before_relaxation": {"source": "a measured one from the Crystallography Open Database", "space_group": "P6/mmm", "cell": {"a": 4.97, "c": 6.942}, "sites": [["Ho", "1a", 0, 0, 0], ["Ho", "1b", 0, 0, 0.5], ["Ni", "2c", "1/3", "2/3", 0], ["Ni", "6i", 0.5, 0, 0.2909], ["B", "2d", "1/3", "2/3", 0.5]]}}, "values": {"formation_energy_eV_per_atom": -0.497, "energy_above_hull_meV_per_atom": 0, "band_gap_eV": 0.0, "states_at_fermi_level_per_eV_per_atom": 0.37, "unenhanced_sommerfeld_coefficient_mJ_per_K2_per_mol_of_atoms": 0.87, "density_g_per_cm3": 9.47, "volume_Å3_per_atom": 12.0, "magnetic_order_without_4f_moments": "none", "dimensions_of_bonding": 3, "is_polar": false, "nearest_neighbours_Å": {"Ni–B": 2.02, "Ni–Ni": 2.46, "Ho–B": 2.84, "Ho–Ni": 2.84}, "neighbours": {"Ho1": "18 Ni (6 at 2.84 and 12 at 3.17 Å) and 2 Ho at 3.44 Å", "Ho2": "6 B at 2.84 Å, 12 Ni at 2.85 Å and 2 Ho at 3.44 Å", "Ni1": "9 Ni (6 at 2.46 and 3 at 2.84 Å) and 3 Ho at 2.84 Å", "Ni2": "2 B at 2.02 Å (89° apart), 6 Ni at 2.46 Å and 4 Ho (2 at 2.85 and 2 at 3.17 Å) [1 more Ni at 2.87 Å]", "B": "6 Ni at 2.02 Å and 3 Ho at 2.84 Å [BNi₆Ho₃ tricapped trigonal prism]"}, "lowest_mixture_of_other_formulas": [{"formula": "Ho5Ni19B6", "space_group": "P6/mmm", "share_of_atoms": 0.625, "formation_energy_eV_per_atom": -0.499, "structure_is_by_analogy": true}, {"formula": "Ho3Ni13B2", "space_group": "P6/mmm", "share_of_atoms": 0.375, "formation_energy_eV_per_atom": -0.435, "structure_is_from": "the Materials Project"}], "energy_above_that_mixture_meV_per_atom": -22}, "measured": ["Measured at 300 K: a = 4.970 Å and c = 6.942 Å (Geupel et al., Zeitschrift für Kristallographie - New Crystal Structures, 2000; COD 8101401). The relaxed volume is 3.0% smaller. In the measured cell, the relaxed fractional coordinates put every atom within 0.01 Å of its measured place.", "Measured: volume 12.37 Å³/atom (300 K, diffraction)."], "notes_on_the_results": {"notes": ["The formation energy is relative to hcp Ho (taken without spin, though weak 5d moments would lower it by about 20 meV per atom), ferromagnetic fcc Ni and α-rhombohedral B.", "Another structure of this formula, one built by analogy with a form of NdNi₄B, in space group Imma, lies 1 meV per atom above the crystal, which counts as a tie, and has nearly the same volume.", "The relaxed crystal is itself among the listed phases, one from the Materials Project, and the Materials Project or the COD lists a sample in its space group.", "No lower state came from starting with parallel or opposed spins."]}, "run_times": {"relaxation_and_ground_state": ["Our DFT code, r²SCAN single point, 10 runs (12 atoms): from 8 s (245 k-points, light settings) to 25 s (245 k-points, spin-polarised, light settings) on 4 vCPUs (AMD EPYC), summing to 2.3 min.", "Our DFT code, r²SCAN single point, 4 runs (24 atoms, spin-polarised, light settings): from 11 s (147 k-points) to 49 s (144 k-points) on 16 vCPUs (AMD EPYC), summing to 94 s.", "Our DFT code, r²SCAN relaxation, 2 runs (12 atoms): 10 s (384 k-points, 6 steps) and 10 s (700 k-points, 4 steps) on 16 vCPUs (AMD EPYC).", "Our DFT code, r²SCAN single point with band energies (12 atoms, 384 k-points, bands at 152 k-points): 11 s on 16 vCPUs (AMD EPYC).", "Together these used 43 vCPU-minutes."]}}